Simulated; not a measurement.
{"formula": "CaY2AlN", "space_group": "P4/mmm", "property": "plasma frequency and Fermi velocity", "method": {"name": "r²SCAN", "program": "The DFT code and BoltzTraP2 26.3.1", "known_error": "In our tests on 28 metals, its plasma frequencies missed the measured ones by 13% in the median and were mostly too high, most of all in the magnets Fe and FeSn, at 1.7 and 2.6 times the measured."}, "notes": ["BoltzTraP2 interpolated the bands from 2925 irreducible k-points. The sums over the Fermi surface are at 300 K, without spin–orbit coupling. The plasma frequency is Drude's, unscreened. All electrons are taken to have one mean free path λ, which isn't calculated. Correlations that make electrons heavier are left out."], "caution": "Some of these results are doubtful; see the notes after them.", "structure": {"cell": {"a": 4.799, "c": 4.794}, "sites": [["Ca", "1a", 0, 0, 0], ["Y", "2e", 0, 0.5, 0.5], ["Al", "1c", 0.5, 0.5, 0], ["N", "1b", 0, 0, 0.5]], "relaxed_in": "r²SCAN", "starting_structure": "a calculated one from the Alexandria database"}, "values": {"plasma_frequency_eV": 0.81, "rms_fermi_velocity_1e5_m_per_s": 2.55, "resistivity_times_mean_free_path_1e-16_ohm_m2": 224, "lowest_plasma_frequency_eV": 0.67, "highest_plasma_frequency_eV": 1.03, "resistivity_times_mean_free_path_along_best_axis_1e-16_ohm_m2": 152, "resistivity_times_mean_free_path_along_worst_axis_1e-16_ohm_m2": 293}, "ground_state": {"method": "r²SCAN", "program": "dft", "energy_above_hull_meV_per_atom": 35, "magnetic_order": "none"}, "notes_on_the_results": {"notes": ["The plasma frequency is 0.67 eV in the ab plane and 1.03 along c, with a root mean square of 0.81. On their own k-mesh, these sums have 0.085 states per eV and atom at the Fermi level.", "The resistivity times λ is 293 × 10⁻¹⁶ Ω m² in the ab plane and 152 along c, with a harmonic mean of 224.", "In this method it has few carriers, whose number rests on a slight overlap of the bands, so these figures are only rough.", "The remaining notes are on the crystal's structure and ground state.", "The ground state's bands, in r²SCAN, touch or overlap only slightly, and that functional can close a real gap."]}, "run_times": {"this_property": ["r²SCAN single point with band energies, 6 runs (5 atoms, 392 k-points): from 8 s (bands at 180 k-points) to 14 s (bands at 320 k-points) on 4 vCPUs (AMD EPYC), summing to 67 s.", "r²SCAN single point with band energies, 3 runs (5 atoms, 392 k-points): from 5 s (bands at 448 k-points) to 13 s (bands at 2,925 k-points) on 16 vCPUs (AMD EPYC), summing to 26 s.", "BoltzTraP2, band interpolation and Boltzmann transport, 5 runs (5 atoms, 4 bands): from 3 s (75 irreducible k-points) to 84 s (2,925 irreducible k-points) on 4 vCPUs (AMD EPYC), summing to 1.7 min.", "Together these used 18 vCPU-minutes."]}}